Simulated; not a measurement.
{"material": "amorphous Si₆₃B₃₇ oxide", "nominal_atomic_percent": {"B": 13.14, "O": 64.48, "Si": 22.38}, "how_its_cells_were_made": "The learned potential PET-MAD-S 1.6 cooled 6 melts of about 101 atoms (starting temperature 4400 to 4500 K) at 120 K/ps, with its pressure corrected to DFT's, to 45% of their starting temperature, and then to 300 K in a few ps. VASP, in r²SCAN+rVV10 without spin, then relaxed each glass's atoms and volume at 0 K. Springs kept the hot anions from pairing. So fast a quench leaves more disorder than a real glass has, and the composition may really crystallise or unmix.", "cell": "Number 4 of 6. One cell's values scatter about the glass's.", "atoms_in_the_cell": {"B": 12, "O": 62, "Si": 22}, "structure": {"method": "A learned potential's quench, last relaxed in r²SCAN+rVV10 by our DFT code.", "cubic_cell_side_angstrom": 11.386, "positions_angstrom": {"B": [[6.03, 0.03, 6.17], [8.47, 9.81, 9.06], [7.85, 3.13, 3.11], [10.29, 0.12, 4.1], [2.15, 4.01, 10.44], [9.9, 3.45, 1.42], [7.28, 3.07, 10.95], [10.11, 11.29, 8.53], [9.97, 9.43, 2.73], [0.95, 9.04, 2.57], [0.76, 2.73, 0.59], [2.49, 2.18, 5.87]], "O": [[5.4, 8.7, 4.64], [10.91, 1.34, 4.12], [8.79, 9.27, 7.82], [6.98, 6.93, 3.5], [6.73, 2.41, 2.76], [9.75, 10.93, 5.24], [3.32, 3.67, 11.1], [5.78, 2.55, 8.01], [9.9, 7.08, 6.98], [5.74, 1.29, 5.75], [3.39, 2.01, 6.89], [6.29, 4.97, 8.84], [4.99, 10.59, 6.41], [4.52, 1.91, 1.35], [9.47, 0.69, 7.61], [2.18, 4.77, 9.32], [3.2, 10.06, 4.53], [5.46, 6.31, 5.59], [0.93, 3.6, 10.92], [10.16, 10.78, 2.96], [7.43, 7.08, 8.05], [6.48, 8.69, 1.66], [7.25, 4.24, 0.32], [9.78, 4.61, 0.7], [7.88, 3.85, 4.3], [6.06, 7.27, 10.26], [4.93, 9.07, 8.73], [10.96, 2.61, 1.24], [10.22, 3.5, 5.58], [3.07, 3.88, 2.33], [7.76, 3.03, 9.66], [6.24, 11.35, 1.73], [0.98, 6.22, 7.47], [3.58, 8.44, 6.6], [2.04, 8.22, 2.85], [0.89, 3.71, 3.94], [8.17, 6.64, 1.28], [3.19, 5.11, 4.58], [5.22, 9.76, 11.15], [3.48, 5.36, 7.13], [1.14, 2.18, 6.06], [3.02, 2.47, 4.61], [0.05, 8.29, 8.96], [11.06, 8.63, 2.45], [4.13, 9.86, 2.09], [8.4, 5.98, 10.18], [0.59, 8.85, 6.74], [7.97, 3.82, 7.06], [9.34, 10.74, 9.53], [0.05, 11.01, 8.41], [7.37, 9.47, 9.76], [5.11, 3.81, 5.83], [8.96, 3.08, 2.34], [7.69, 7.93, 5.72], [6.84, 1.92, 0.12], [1.44, 10.36, 2.52], [3.0, 7.24, 8.86], [1.84, 2.0, 1.05], [8.37, 1.71, 5.5], [7.3, 10.96, 6.38], [8.75, 8.84, 2.76], [2.35, 9.77, 8.56]], "Si": [[4.28, 9.44, 5.54], [3.24, 2.83, 1.11], [5.54, 9.94, 1.34], [2.85, 9.67, 3.01], [11.37, 7.49, 7.5], [0.06, 2.66, 4.91], [2.4, 5.88, 8.2], [8.42, 5.39, 0.3], [8.47, 7.84, 7.11], [4.96, 2.41, 6.61], [7.03, 6.31, 9.38], [8.73, 0.34, 6.22], [0.78, 9.59, 8.22], [6.1, 1.57, 1.52], [4.3, 5.2, 5.76], [3.47, 8.64, 8.21], [6.38, 7.43, 4.9], [7.64, 7.77, 2.29], [6.98, 3.58, 8.34], [8.61, 3.29, 5.65], [5.89, 8.88, 9.99], [2.52, 3.83, 3.84]]}}, "density": {"method": "The volume that VASP's r²SCAN+rVV10 gave after the learned potential's quench.", "known_error": "It was 4% from the measured density (root mean square) in 45 oxide glasses and dense films.", "g_per_cm3": 1.96}, "thermal_conductivity": {"method": "Calculated by the harmonic theory of Allen and Feldman, in r²SCAN+rVV10 without spin, by our plane-wave PAW DFT code. That relaxed the cell's atoms again at its volume, to 0.003 eV/Å, and found its force constants by perturbation theory, at 500 eV and Γ. They were interpolated to 4×4×4 wavevectors, with the long-ranged forces of the Born charges. A mode's diffusivity sums its couplings to the others by the heat flux, and we gave that sum's delta function a Gaussian's standard deviation of 1.8 meV, which is four spacings of the lower half of the modes. The modes have Bose–Einstein statistics, and the structure is frozen at every temperature. Anharmonicity, the long free paths of sound waves, any electrons' heat and a film's interfaces are left out.", "known_error": "It usually reads low, and it failed its check on films. For about 55 bulk oxide glasses at room temperature, it gave a median 0.8 of the measured value, and 0.65 to 1.1 for eight in ten. About a quarter of those were measured as diffusivities, which we multiplied by our own heat capacities. For 19 oxide and nitride films the median was 0.8 too, but that range was 0.5 to 1.6, and it predicted the changes between one laboratory's films no better than assuming none. In–Zn and In–Ga–Zn oxides read 0.45 to 0.75, and no oxide of Hf or Zr could be checked. Other temperatures are nearly unchecked, and the cold values can be much lower still, as Si₃N₄'s was at 100 K.", "cautions": ["Some of these results are doubtful; see the notes after them."], "at_300_k_w_per_m_k": 0.734, "along_x_y_and_z_at_300_k_w_per_m_k": [1.01, 0.578, 0.616], "by_temperature_w_per_m_k": {"100 K": 0.376, "150 K": 0.51, "200 K": 0.606, "250 K": 0.678, "300 K": 0.734, "400 K": 0.813, "500 K": 0.865, "600 K": 0.9}, "notes_on_the_results": {"cautions": ["In this cell, some interpolated modes away from Γ are imaginary, and are left out."]}}, "dielectric_response": {"method": "Perturbation theory in r²SCAN+rVV10 by our DFT code, on a shifted 2×2×2 mesh, with the ions' part from the harmonic modes at Γ. One soft mode can dominate that part in a cell.", "known_error": "These weren't themselves checked against measurements. In 356 oxide cells both constants were a median 2% above those of a method in VASP, whose static constant erred by about 25% against measured oxides. That one was 1.6 to 1.8 times too high for five of nine films with much La or Zr, and only 0.4 to 0.6 of the four highest measured constants, those of Nb₂O₅, SrTa₂O₆, LaLuO₃ and a bismuth borate.", "electronic_dielectric_constant": 2.04, "static_dielectric_constant": 3.37, "mean_born_charges_e": {"B": 2.16, "O": -1.53, "Si": 3.15}}, "run_times": ["r²SCAN+rVV10 relaxation, perturbation theory with a field and Allen–Feldman sums in our DFT code (96 atoms): 376 s on 16 vCPUs (AMD EPYC)."]}